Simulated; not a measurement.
{"formula": "Eu2HoTaO6", "space_group": "P2_1/c", "property": "Bader charges", "method": {"name": "r²SCAN, with Bader's analysis of the density", "program": "our DFT code", "known_error": "In our tests on ten compounds of lanthanides with 4f in the core, our DFT code's charge on the lanthanide was 0.03 to 0.08 e higher than VASP's, and no other element's differed by more."}, "notes": ["A Bader charge is not an oxidation state: in a salt it's usually smaller, and in an alloy it also counts how the atoms share the space.", "Our own script averages the atoms' charges, and gives any maximum of the density on a bond between two like atoms of a non-metal or metalloid to those atoms.", "The remaining notes are on the crystal's structure and ground state.", "Ho is calculated as trivalent, with its 4f electrons held in the core, so their moment and levels are left out. Its PAW file is pslibrary's, regenerated with an added f projector that was set by agreement with VASP.", "r²SCAN can make the volume of a compound of divalent Eu 5% too small.", "r²SCAN puts europium's filled 4f states too high, so the real gap may be much wider than r²SCAN's.", "r²SCAN can choose the wrong magnetic order, or give one to a crystal that really has none."], "caution": "The crystal's structure or ground state is in some doubt; see the notes after the results.", "values": {"mean_charges_e": {"Eu": 1.62, "Ho": 2.14, "Ta": 2.95, "O": -1.39}, "mean_basin_volumes_Å3": {"Eu": 17.5, "Ho": 12.6, "Ta": 9.1, "O": 13.6}}, "structure": {"cell": {"a": 5.75, "b": 5.871, "c": 9.983, "beta": 124.93}, "sites": [["Eu", "4e", 0.2621, 0.0456, 0.7497], ["Ho", "2a", 0, 0, 0], ["Ta", "2d", 0.5, 0, 0.5], ["O", "4e", 0.1738, 0.0275, 0.2649], ["O", "4e", 0.2694, 0.6962, 0.0464], ["O", "4e", 0.3582, 0.2233, 0.0509]], "relaxed_in": "r²SCAN", "starting_structure": "a calculated one from the Materials Project"}, "ground_state": {"method": "r²SCAN", "program": "our DFT code", "energy_above_hull_meV_per_atom": 0, "magnetic_order_without_the_4f_moments_of_Ho": "antiferromagnetic"}, "notes_on_the_results": {"notes": ["The remaining notes are on the crystal's structure and ground state.", "Learned potentials relaxed some other structures of this formula and put them higher, and DFT didn't calculate them, so one may still be lower.", "Going by its formulas, the lowest mixture of competing phases holds more trivalent Eu than the crystal does. r²SCAN binds that ion too weakly, and so puts the crystal too low against that mixture.", "A further run in VASP shows that spin–orbit coupling may open, close or invert a gap in the ground state."]}, "run_times": {"this_property": ["Our DFT code, r²SCAN single point with Bader charges (20 atoms, 150 k-points, spin-polarised): 78 s on 16 vCPUs (AMD EPYC)."]}}